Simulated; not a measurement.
{"film": "amorphous Ga–Zn oxide (Ga:Zn = 5:1)", "defect": "an oxygen vacancy", "method": "Plane-wave PAW DFT in VASP 6.6.1, with the potentials In_d, Ga_d_GW, Zn, O and H, at 450 eV, in a periodic amorphous cell of about 72 metal atoms, made self-consistent at the one k-point (¼, ¼, ¼). Each run begins with a rough one in PBEsol, which in a charged cell gives a BRMIX warning, as it starts from neutral atoms. Every run is a single point at a structure that r²SCAN relaxed in our DFT code, in a cell that a learned potential had quenched. A defect's structure is a minimum from a search about one site. It needn't be the lowest there, nor its charge the stable one. The cell has one defect for about 100 O, and a uniform background cancels any charge. Its O are matched to the perfect film's by the least movement, which also names any vacant site, and a distance from the defect is from the nearest of that site and its H. r²SCAN and LAK are meta-GGAs, and HSE06 is a screened hybrid. A shift is a core electron's binding energy, as XPS sees it, less its element's mean in the perfect cell. An initial-state shift has no hole, and is that of the depth of r²SCAN's 1s level, for the metals too. A shift with the hole comes from the cost in total energy of taking an electron from one atom's O 1s, In 3d, Ga 2p or Zn 2p shell and out of the cell, while the valence electrons relax, without spin, and the atoms and the other core electrons are held. That cost less the 1s level's depth is set against its mean over eight O, or two atoms of that metal, drawn at random from the perfect cell, and the difference is added to the initial-state shift. A defect's cell is aligned with the perfect one on the levels of the half of the atoms that lie furthest from the defect. The atoms described are any hydroxyl's O, the nearest metal to any H on metal and, where electrons are trapped, the nearby metal or pair of metals whose spheres gain most s electrons in r²SCAN. Beside an H, those must also match the metals that hold the electrons in our DFT code. If that leaves no O or no metal, the most changed one is added, which is that within 4 Å whose 1s level the defect moves most, up or down. In, Ga and Zn count as bonded to O within 2.65, 2.35 and 2.5 Å, and to H within 2.45, 2.2 and 2.25, and H to O within 1.3.", "film's_making": "The film is modelled by 8 cubic, periodic and stoichiometric cells of 174 atoms, with no surface and no hydrogen of their own. A learned potential cooled each from a melt, at 10 K/ps from 1,900 to 700 K, at no pressure. r²SCAN relaxed the cells to zero pressure, though a cube keeps a shear stress of about 1 GPa, and aged them: it put a vacancy (neutral, and +2) or a proton at each O, or a hydride beside each metal atom, relaxed, undid that and relaxed again, and kept any form that was over 0.04 eV lower with no O–O or metal–metal bond. A wider search can still find lower ones. A sputtered or ALD film isn't made so, and its structure may differ.", "known_errors": "An initial-state shift can have the wrong sign beside a defect: in our first 450 or so defects, r²SCAN's hole added 0.4 to 1.0 eV at a hydroxyl, and took 0.3 to 1.0 eV from a metal with trapped electrons, 0.2 ± 0.1 from a hydride's metal and 0.1 ± 0.2 from an O beside a vacancy. Beside a charged defect that was alone, with no free carriers, the shifts would be roughly 0.2 eV higher for each positive charge and lower for each negative one, which can be 100% of them, and that isn't added. The few drawn atoms leave the zero of the shifts with a hole unsure by about 0.04 eV, or 8% of a shift of 0.5 eV. In five defects' cells, a cutoff of 600 eV or four k-points moved r²SCAN's shifts by at most 0.01 eV, or 2% of their mean size. Between gases, such shifts were within about 5% of those of PySCF with all electrons, though each metal had only two or three gases. No larger cell was tried, and no second code has repeated a film.", "lab_check": "Against hydroxyls' measured O 1s shifts in eight crystalline hydroxides and oxyhydroxides, r²SCAN's were 14% (0.16 eV) off on average, mostly too small, which passes our bar of 25%. LAK's and HSE06's were 12% off. In amorphous InGaZnO₄, ZnGa₂O₄ and ZnAl₂O₄, seven separations of O 1s from a metal's line, less the same in that metal's own oxide, were 92% (0.23 eV) off in r²SCAN, which misses that bar, though the sources themselves scatter by 0.1 to 0.3 eV. The shifts of metal–metal bonds in GaSe and InSe had the right sign and were 33% too small, but are too few for a test. No shift at a vacancy or a hydride was checked.", "series": "XPS shifts: oxygen vacancies in amorphous Ga–Zn oxide (Ga:Zn = 5:1)", "cell": {"name": "cell 8, site 146", "atoms_with_no_defect": "Ga60 Zn12 O102", "side_Å": 12.8, "film's_density_g/cm³": 5.2}, "charge": "+2", "metals_about_the_vacant_site_in_the_perfect_film": "Ga2Zn", "atoms_within_4_Å_of_the_defect_or_described_below,_by_their_numbers_in_this_cell,_xyz_in_Å": "the vacant site: 0.00 0.00 0.00; O 79: -1.16 -0.40 -1.81; Zn 67: 1.13 -1.86 -0.42; Ga 7: -2.12 0.85 -0.85; O 96: 2.18 -0.72 1.02; O 109: -2.73 0.24 0.74; O 85: -0.60 2.28 1.66; O 121: -0.83 -0.74 2.69; Ga 35: -1.76 0.77 2.20; O 149: -1.39 2.55 -1.03; O 81: -0.53 -2.91 -0.94; O 86: 2.12 2.29 0.04; Zn 65: 1.38 2.43 -1.76; O 80: 0.68 1.24 -3.01; Ga 5: 3.01 0.98 1.07; O 112: 2.52 -1.37 -1.73; Zn 68: 1.01 -0.50 3.19; O 143: 1.95 1.23 2.85; Ga 55: -2.02 -2.02 -2.31; Ga 34: -0.84 0.29 -3.59; Ga 24: 0.82 2.67 2.80; O 130: 2.10 -3.34 0.52; Ga 15: -1.08 3.81 0.38", "about_this_form": ["The film doesn't go back once this defect is undone, so its changes include a lasting rearrangement."], "atoms": [{"line": "O 1s of atom 81", "is": "the most changed O within 4 Å", "neighbours_(and_how_many_O_each_metal_has)": "Ga at 1.91 Å (4 O), Zn at 2.03 Å (4 O), Ga at 2.13 Å (5 O), Ga at 2.21 Å (5 O)", "from_the_defect_Å": 3.1, "in_the_perfect_film": "Ga at 1.85 Å (4 O), Ga at 1.92 Å (5 O), Zn at 2.02 Å (4 O)", "moved_from_there_Å": 0.18, "initial-state_shift_in_r²SCAN_eV": 0.23, "of_which_the_change_from_the_perfect_film_eV": 0.62, "shift_with_the_hole_eV": {"r²SCAN": -0.09, "LAK": -0.1, "HSE06": -0.11}}, {"line": "Ga 2p of atom 24", "is": "the most changed metal within 4 Å", "neighbours": "O at 1.82, 1.84, 1.86 and 1.87 Å; nearest metal Zn at 2.76 Å", "from_the_defect_Å": 3.96, "in_the_perfect_film": "O at 1.79, 1.81, 1.84 and 1.88 Å; nearest metal Ga at 2.71 Å", "moved_from_there_Å": 2.25, "initial-state_shift_in_r²SCAN_eV": 0.28, "of_which_the_change_from_the_perfect_film_eV": 0.62, "shift_with_the_hole_eV": {"r²SCAN": 0.24, "LAK": 0.28, "HSE06": 0.25}}], "other_atoms_within_4_Å": {"columns": "the atom (and its neighbours), its distance from the defect in Å, its initial-state shift in r²SCAN, and the change in that from the perfect film, in eV", "rows": ["O 79 (Ga3) 2.19 0.19 0.26", "Zn 67 (4 O) 2.22 0.21 0.52", "Ga 7 (4 O, was 5 O) 2.44 0.00 -0.01", "O 96 (Ga2Zn2, was Ga3) 2.52 -0.25 0.07", "O 109 (Ga2Zn) 2.84 0.12 0.23", "O 85 (Ga3Zn, was Ga2Zn) 2.88 0.34 0.48", "O 121 (Ga2Zn) 2.91 -0.30 0.24", "Ga 35 (4 O) 2.93 -0.05 0.07", "O 149 (Ga3, was Ga3Zn) 3.09 0.32 -0.15", "O 86 (Ga2Zn, was Ga3) 3.12 0.07 -0.14", "Zn 65 (4 O) 3.30 -0.02 -0.46", "O 80 (Ga2Zn) 3.33 -0.63 -0.40", "Ga 5 (5 O) 3.34 -0.48 -0.08", "O 112 (Ga2Zn) 3.35 -0.01 0.41", "Zn 68 (5 O, was 4 O) 3.38 -0.31 0.16", "O 143 (Ga2Zn2) 3.66 0.41 0.61", "Ga 55 (5 O, was 4 O) 3.67 0.06 0.30", "Ga 34 (5 O, was 4 O) 3.70 -0.30 0.03", "O 130 (Ga2Zn) 3.98 -0.49 0.02", "Ga 15 (5 O) 3.98 0.08 -0.08"]}, "initial-state_shifts_in_r²SCAN_of_the_cell's_101_O": {"mean_change_from_the_perfect_film_of_the_12_within_4_Å_eV": 0.19, "greatest_eV": {"here": 0.83, "at_the_same_sites_in_the_perfect_film": 0.9}, "number_over_+0.8_eV": {"here": 1, "at_the_same_sites_in_the_perfect_film": 2}}, "rough_addition_to_the_shifts_beside_the_defect_if_it_were_alone,_with_no_background_or_free_carriers,_as_a_point_charge_in_the_film's_calculated_static_permittivity_eV": 0.47, "mean_seconds_for_one_hole_on_16_vCPUs,_with_the_last_two_starting_from_r²SCAN's_orbitals": {"the start in PBEsol": 271, "r²SCAN": 345, "LAK": 365, "HSE06": 2906}, "run_times": ["r²SCAN ground state, with core levels and field gradients, in VASP, 2 runs (173 to 174 atoms): 582 to 838 s each on 16 vCPUs (AMD EPYC, Intel Xeon).", "single points with a core hole in r²SCAN, then LAK, then HSE06, in VASP, 2 runs (173 atoms): 3,135 to 4,642 s each on 16 vCPUs (AMD EPYC, Intel Xeon).", "LAK ground state, with core levels and field gradients, in VASP (173 atoms): 895 s on 16 vCPUs (Intel Xeon).", "HSE06 ground state, with core levels and field gradients, in VASP (173 atoms): 3,281 s on 16 vCPUs (AMD EPYC)."]}